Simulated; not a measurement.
{"formula": "BaCa3F8", "space_group": "Pm-3m", "property": "electric field gradients and quadrupole couplings", "method": {"name": "r²SCAN", "program": "dft", "known_error": "In our tests on 74 crystals, 83 quadrupole couplings of various elements lay typically 10% from the measured ones, and within 25% four times in five, though small ones can be far off."}, "notes": ["The gradients are for atoms at rest. Vzz is the tensor's principal value of largest size. A coupling is the size of eQVzz/h, for the isotope's tabulated quadrupole moment Q (Stone, IAEA, INDC(NDS)-0833, 2021).", "The remaining notes are on the crystal's structure and ground state.", "The gap of a halide in r²SCAN is typically 25 to 35% too narrow, by our tests."], "structure": {"cell": {"a": 5.643}, "sites": [["Ba", "1a", 0, 0, 0], ["Ca", "3c", 0, 0.5, 0.5], ["F", "8g", 0.2632, 0.2632, 0.2632]], "relaxed_in": "r²SCAN", "starting_structure": "a calculated one from the Alexandria database"}, "values": {"sites": {"Ba": {"Vzz_1e21_V_per_m2": 0.0}, "Ca": {"Vzz_1e21_V_per_m2": -1.7, "asymmetry": 0.0, "Vzz_axis": "along ⟨100⟩", "isotope": "43Ca", "quadrupole_coupling_size_MHz": 1.68, "highest_NQR_line_MHz": 0.359}, "F": {"Vzz_1e21_V_per_m2": -2.3, "asymmetry": 0.0}}}, "ground_state": {"method": "r²SCAN", "program": "dft", "energy_above_hull_meV_per_atom": 57, "magnetic_order": "none"}, "notes_on_the_results": {"notes": ["Among the atoms of Ca, Vzz lies along 3 different directions."]}, "run_times": {"this_property": ["r²SCAN single point with electric field gradients (12 atoms, 256 k-points): 6 s on 4 vCPUs (AMD EPYC)."]}}